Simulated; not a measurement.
{"material": "amorphous Hf₅₅Al₄₅ oxide", "family": "optical oxide films and glasses", "design": {"base": "Hf", "second": "Al", "second_percent": 45, "third": null, "third_percent": 0, "fourth": null, "fourth_percent": 0}, "nominal_atomic_percent": {"Al": 16.22, "Hf": 19.82, "O": 63.96}, "method": "The learned potential PET-MAD-S 1.6 cooled 6 melts of about 99 atoms (starting temperature 3800 to 4300 K) at 84 to 95 K/ps, with its pressure corrected to DFT's, to 45% of their starting temperature, and then to 300 K in a few ps. r²SCAN+rVV10 then relaxed each glass's atoms and volume at 0 K. Springs kept the hot anions from pairing. So fast a quench leaves more disorder than a real glass has, and the composition may really crystallise or unmix. VASP then calculated the cells in r²SCAN+rVV10 at one k-point, without spin. A cell counts as relaxed if no force is over 0.15 eV/Å. A learned potential proposes how the ions follow a strain or a field, and directions in which it slides are pinned. That can leave one cell's modulus a fifth too high. The moduli are Voigt's averages, an upper bound. Neighbours are counted within 1.32 times the cation's usual distance to its three nearest anions, and their means are over the cations. The mean bond length averages each kind of bond's median. The formation energy is from the elements' crystals and molecules, whose runs had their own cutoff and k-meshes, with no correction. The electrons' responses are plain r²SCAN's. The spectrum is of independent electrons on a finer mesh, with the empty bands raised by HSE06's shift. Tauc's line is fitted where α is 30,000 to 200,000 per cm, and no gap is given where it ends well below the cells' lowest transitions. The index is at 633 nm, from ε∞ in a finite field, with that spectrum's dispersion.", "check_against_measurements": {"summary": "Against measurements on dense films and bulk glasses of oxides and oxynitrides, this method's mean error, and its root-mean-square error in a change, were: density 1% low and 5% (45 cases); Young's modulus 18% low and 21% (29 cases); index 1% high and 3% (34 cases); dielectric constant κ 3% low and 37% (76 cases); Tauc gap 13% low and 23% (31 cases, and 1 with no value). Over amorphous materials of all sorts, they were 1% high and 2% for 50 bond lengths, and 1% high and 13% for 53 coordination numbers. No formation energy or thermal conductivity was compared.", "properties": {"density": {"bar": "met", "least_change_taken_as_resolved": "12%"}, "Young's modulus": {"bar": "missed, with an error in a change of 21% (23% among films), against a bar of 11% and 64% for predicting no change", "least_change_taken_as_resolved": "26%"}, "refractive index": {"bar": "missed, with an error in a change of 4.1% among films, against a bar of 3.5% and 19% for predicting no change", "least_change_taken_as_resolved": "7%"}, "dielectric constant κ": {"bar": "missed, with an error in a change of 37% (45% among films), against a bar of 15% and 90% for predicting no change", "least_change_taken_as_resolved": "57%"}, "Tauc gap": {"bar": "missed, with an error in a change of 23%, against a bar of 9% and 39% for predicting no change", "least_change_taken_as_resolved": "26%"}, "mean bond length": {"bar": "missed, with an error in a change of 2.7% among films, against a bar of 2% and 22% for predicting no change", "least_change_taken_as_resolved": "4%"}, "mean coordination number": {"bar": "missed, with an error in a change of 13% (15% among films), against a bar of 10% and 69% for predicting no change", "least_change_taken_as_resolved": "17%"}}}, "density_g_per_cm3": {"mean": 7.236, "standard_error": 0.092, "cells": 6}, "youngs_modulus_gpa": {"mean": 162.66, "standard_error": 8.398, "cells": 6}, "refractive_index": {"mean": 1.95, "standard_error": 0.013, "cells": 4}, "static_dielectric_constant": {"mean": 15.172, "standard_error": 0.666, "cells": 4}, "tauc_gap_ev": {"mean": 5.676, "standard_error": 0.06, "cells": 4}, "mean_coordination": {"mean": 5.65, "standard_error": 0.073, "cells": 6}, "mean_bond_length_angstrom": {"mean": 1.997, "standard_error": 0.004, "cells": 6}, "formation_energy_ev_per_atom": {"mean": -3.515, "standard_error": 0.007, "cells": 6}, "reuss_lower_bound_on_youngs_modulus_gpa": 149.34, "neighbours": {"Al": {"O": {"number": 4.656, "median_distance_angstrom": 1.813}}, "Hf": {"O": {"number": 6.458, "median_distance_angstrom": 2.106}}, "O": {"Al": {"number": 1.176, "median_distance_angstrom": 1.813}, "Hf": {"number": 2.005, "median_distance_angstrom": 2.106}}}, "spectrum": {"note": "Near and below the gap it includes the defect states that so fast a quench leaves.", "photon_energy_ev": [4.7, 5.2, 5.7, 6.2, 6.7, 7.2, 7.7, 8.2, 8.7], "epsilon_2": [0.0, 0.0, 0.046, 0.306, 1.024, 2.072, 3.127, 3.788, 4.11]}, "notes_on_the_results": {"remarks": ["HSE06's highest filled and lowest empty levels at Γ, which may be a defect's, lie 5.41, 5.35, 5.36, 5.70 eV apart in the cells. It puts the six levels on each side of the gap 1.14 eV further apart, on average, than r²SCAN does.", "Tauc's line is fitted to the cells' mean r²SCAN spectrum of independent electrons, raised by that much, where α is 30,000 to 200,000 cm⁻¹. α first reaches 10,000 cm⁻¹ at 5.80 eV and 100,000 cm⁻¹ at 6.55 eV.", "The cells' own indices are 1.980, 1.946, 1.916, 1.958, and those cells' mean density is 7.260 g/cm³."]}, "run_times": ["melt and quench on the learned potential PET-MAD-S 1.6, 4 runs (97 to 100 atoms): 4,028 to 4,944 s each on 4 vCPUs (AMD EPYC, Intel Xeon).", "r²SCAN+rVV10 relaxation in VASP, 6 runs (97 to 100 atoms): 232 to 399 s each on 16 vCPUs (AMD EPYC, Intel Xeon).", "r²SCAN response to a field in VASP, 4 runs (97 to 100 atoms): 766 to 1,595 s each on 16 vCPUs (AMD EPYC, Intel Xeon).", "r²SCAN+rVV10 force constants in VASP, 4 runs (97 to 100 atoms): 550 to 874 s each on 16 vCPUs (AMD EPYC, Intel Xeon).", "r²SCAN+rVV10 elastic constants in VASP, 6 runs (97 to 100 atoms): 650 to 1,843 s each on 16 vCPUs (AMD EPYC, Intel Xeon).", "HSE06 levels in VASP, 4 runs (97 to 100 atoms): 132 to 432 s each on 16 vCPUs (AMD EPYC, Intel Xeon).", "r²SCAN optical spectrum in VASP, 4 runs (97 to 100 atoms): 400 to 809 s each on 16 vCPUs (AMD EPYC, Intel Xeon).", "melt and quench on the learned potential PET-MAD-S 1.6 (with VASP's single points, to correct its pressure), 2 runs (97 to 100 atoms): 3,298 to 6,639 s each on 4 vCPUs (AMD EPYC, Intel Xeon)."]}